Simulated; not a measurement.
{"step": "CNH* → CN* + H*", "face": "HfSi(210)", "about": "Part of a network of reactions for the thermal atomic layer deposition of HfSi on itself. The slab was cut from the crystal at rev-vdW-DF2's lattice (a = 6.878, b = 3.778, c = 5.234 Å), and is 6.0 Å thick, with its lowest 42% of atoms held and Si outermost. In rev-vdW-DF2 it had the lowest surface energy of 39 endings of 9 low-index faces that aren't polar, each in its smallest cell, at chemical potentials midway between those of the film's equilibria with its two neighbouring solids. In rev-vdW-DF2's tests of this slab with Cl, CO and an adatom, a finer k-mesh than the energies' moved an energy of adsorption by up to 0.004 eV (0.2%), a wider cell (where the site was the same) by 0.009 eV (0.5%), and more held layers by 0.07 eV (4.1%), where the percentages are of those energies' mean size.", "method": "Plane-wave PAW DFT in our DFT code. rev-vdW-DF2 made the structures and vibrations, from starts that learned potentials proposed, and r²SCAN+rVV10, optB88-vdW and RPBE are single points on those structures. optB88-vdW is close kin to rev-vdW-DF2, so their agreement shows little, and RPBE has no dispersion, so it binds large fragments too weakly. A star marks what is adsorbed. Each fragment is alone in its cell on a clean face, where a film that grows is crowded and rough. Energies are electronic, with no zero-point energy unless they say so. The slab is Hf24Si24, with its lowest 20 atoms held, in a cell of 1.07 nm² by 22.5 Å, with a dipole correction. Its k-mesh is 2×2 shifted for structures and 3×3 for energies, which are extrapolated from a Gaussian smearing of 0.2 eV. Each energy had a search for lower electronic states. rev-vdW-DF2's also tested for a magnet, and the other methods have spin only where it found one. Wavenumbers are with the slab held still, so by the reduced mass the stretch of a bond to one of its atoms is too low, by up to about half where that atom is much the lighter. Reactants and products are each at their lowest found, and apart, from runs that aren't among those timed here. Atoms count as bonded within 1.22 times the sum of their covalent radii plus 0.1 Å, and hollows of different stacking aren't told apart.", "search": "The learned potential PET-MAD began 18 scans and 40 guesses with the bonds half made, and refined the lowest, which it also tried at 24 other places. Another learned potential climbed from 32 copies of the lowest tops. DFT tried 4 of the lowest paths, and a lower one may exist. Moves between sites and conformers are taken to be faster than the step. One calculator jumped between all these structures, which is the likely cause of any warning on its trajectory's energy.", "known_errors": ["Against 15 barriers of small molecules on Ru, Rh, Ir and NiAl, derived from measurements (three are those of functionals that match molecular beams, one of them RPBE), the mean absolute error was 0.41 eV (46% of the mean size) in rev-vdW-DF2, 0.50 (55%) in r²SCAN+rVV10, 0.35 (39%) in optB88-vdW and 0.16 (18%) in RPBE. On average rev-vdW-DF2 put the 7 from the gas 0.56 eV (77%) too low, the 5 splittings on the surface 0.29 eV (31%) too low and the 3 recombinations 0.28 eV (22%) too high. In rev-vdW-DF2, 29 differences between them of over 0.2 eV (0.87 on average) were 58% off, and 86% had the right sign. So rev-vdW-DF2 missed our pass mark (0.2 eV and 25%, with differences under 50% off and 85% right in sign). RPBE met it. Trends between faces are barely tested. No measured case had a halogen, a precursor or a large ligand, or was on Mo or a silicide.", "A random 162 steps were searched again on PET-MAD alone, about three times as hard and from another seed. In rev-vdW-DF2 its top was over 0.1 eV lower (about 14% of a typical barrier) in 24, and that much higher in 11. Only 10 of the lower ones were converged saddles that lead to the products, and those were at most 0.5 eV lower.", "As a test of the program alone, VASP made r²SCAN+rVV10 single points on the same structures for 1099 steps of smaller fragments without spin. Its barriers differed from our DFT code's by a mean 0.004 eV (0.6% of their mean size), and by at most 0.03."], "outcome": "The top is a saddle that was converged on DFT's forces, with a negative curvature along its mode. DFT relaxations from its two sides gave the structures before and after it. Those could stop at 0.05 eV/Å, so either may be a shelf and no true minimum.", "top_above_the_reactants_eV": {"rev-vdW-DF2": 1.0, "r²SCAN+rVV10": 1.0, "optB88-vdW": 1.0, "RPBE": 0.83, "range": "0.17 eV, 18% of their mean size (0.00 eV without RPBE)"}, "reaction_energy_eV": {"rev-vdW-DF2": -0.01, "r²SCAN+rVV10": 0.01, "optB88-vdW": -0.01, "RPBE": 0.05, "range": "0.06 eV, of values near zero (0.02 eV without RPBE)", "signs": "too near zero to tell"}, "rates": {"about": "By transition-state theory, at kT/h over the highest in free energy of the top and the two sides, with no tunnelling, diffusion or count of equivalent paths. Where two fragments meet, a constant is per site, and is to be multiplied by both coverages. The adsorbate's atoms vibrate harmonically on a rigid slab, with imaginary modes and those under 50 cm⁻¹ raised to that, which understates the entropy of what is loosely bound.", "°C": [200, 300, 400], "forward": {"rev-vdW-DF2_zero_point_change_to_the_top_eV": -0.19, "rev-vdW-DF2_prefactor_over_the_top_at_300_°C_per_s": "2.0e+13", "log10_rate_constant_per_s": {"rev-vdW-DF2": [4.6, 6.2, 7.3], "r²SCAN+rVV10": [4.5, 6.2, 7.3], "optB88-vdW": [4.6, 6.2, 7.3], "RPBE": [6.4, 7.7, 8.6], "range": [1.9, 1.5, 1.3], "range_without_RPBE": [0.1, 0.0, 0.0]}}, "backward": {"rev-vdW-DF2_zero_point_change_to_the_top_eV": -0.05, "rev-vdW-DF2_prefactor_over_the_top_at_300_°C_per_s": "1.3e+13", "log10_rate_constant_per_s": {"rev-vdW-DF2": [2.8, 4.7, 6.0], "r²SCAN+rVV10": [3.0, 4.8, 6.1], "optB88-vdW": [2.9, 4.7, 6.0], "RPBE": [5.3, 6.8, 7.7], "range": [2.5, 2.1, 1.7], "range_without_RPBE": [0.2, 0.1, 0.1]}}}, "in_rev-vdW-DF2": {"apart": {"CNH*": "C to 2 Hf and 1 Si; N to 2 Hf", "CN*": "C to 2 Hf and 1 Si; N to 2 Hf and 1 Si", "H*": "H to 2 Hf"}, "along_the_path": {"before": {"eV_against_the_top_on_the_structures_mesh": -0.91, "parting_N2–H3_Å": 1.02, "bonded": "C to 2 Hf; N to 1 Hf"}, "top": {"eV_against_the_top_on_the_structures_mesh": 0.0, "parting_N2–H3_Å": 1.36, "bonded": "C to 2 Hf; N to 1 Hf; H to 1 Hf and 1 Si"}, "after": {"eV_against_the_top_on_the_structures_mesh": -0.76, "parting_N2–H3_Å": 3.13, "bonded": "C to 2 Hf; N to 1 Hf; H to 2 Hf"}}, "at_the_top": {"bonds_to_the_slab_Å": {"C1–Hf(s)": [2.2, 2.46], "N2–Hf(s)": [2.36], "H3–Si(s)": [1.86], "H3–Hf(s)": [2.15]}, "own_bonds_Å": {"C1–N2": 1.24}, "bader_charge_e": -1.05, "bader_charges_e": {"C1": 0.2, "N2": -1.27, "H3": 0.02}, "work_function_eV": {"clean": 4.4, "with_it": 4.76}, "d_band_centre_of_the_bonded_atoms_when_clean_eV": 1.42, "largest_move_of_a_slab_atom_Å": 0.23, "wavenumbers_cm-1": "1200i 175 257 343 409 448 786 1122 1645", "structure_Å": "C1 0.00 0.00 1.03; N2 -0.38 -0.95 1.73; H3 -1.44 -1.64 1.22; Hf(s) 0.61 1.15 -0.75; Hf(s) -0.01 -2.05 -0.33; Si(s) -2.77 -2.11 0.01"}}, "run_times": ["a search for a fragment's poses with the learned potential PET-MAD (51 atoms): 86 s on 16 vCPUs (Intel Xeon).", "a search for a step's saddles with the learned potential PET-MAD (51 atoms): 566 s on 16 vCPUs (Intel Xeon).", "rev-vdW-DF2 search for a saddle and its ends in our DFT code, with the learned potential PET-MAD choosing the steps, 2 runs (51 atoms): 461 to 956 s each on 16 vCPUs (AMD EPYC, Intel Xeon).", "rev-vdW-DF2 relaxation of a slab in our DFT code (48 atoms): 69 s on 16 vCPUs (Intel Xeon).", "rev-vdW-DF2 single point on a slab in our DFT code, with a search for lower electronic states, 3 runs (48 to 51 atoms): 25 to 248 s each on 16 vCPUs (AMD EPYC, Intel Xeon).", "r²SCAN+rVV10 single point on a slab in our DFT code, with a search for lower electronic states, 2 runs (48 to 51 atoms): 90 to 327 s each on 16 vCPUs (AMD EPYC, Intel Xeon).", "optB88-vdW single point on a slab in our DFT code, with a search for lower electronic states, 2 runs (48 to 51 atoms): 44 to 50 s each on 16 vCPUs (AMD EPYC).", "RPBE single point on a slab in our DFT code, with a search for lower electronic states, 2 runs (48 to 51 atoms): 24 to 125 s each on 16 vCPUs (AMD EPYC, Intel Xeon).", "searches for saddles and their ends with a learned potential, and not DFT (51 atoms): 22 s on one shared H100.", "rev-vdW-DF2 force constants of an adsorbate by finite differences in our DFT code (51 atoms): 271 s on 16 vCPUs (Intel Xeon)."]}